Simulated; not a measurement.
{"formula": "Ta6Mo5Pd", "space_group": "Immm", "property": "optical response and colour of a metal", "method": {"name": "r²SCAN", "program": "dft", "known_error": "In our tests on 21 metals, its reflectance near 633 nm missed the measured one by 4 percentage points in the median, but by 19 to 28 in copper, TiN and AuAl₂, and in an earlier test by 38 in VN."}, "notes": ["The spectrum is that of independent particles, without local fields or spin–orbit coupling. The free electrons' damping isn't calculated, but taken as 0.1 eV. The transitions between bands are smeared by 0.1 eV, and their lifetimes, which would smooth peaks and dips, are left out.", "A reflectance is a flat surface's at normal incidence, and the colour is that of its mirror reflection in daylight. They and ε are means over polarisations. The film is free-standing and has that mean ε, and the sunlight is AM1.5G. The sphere is far smaller than the wavelength, and a value for a range is a mean over photon energy.", "The lowest plasmon is taken as the first energy at which ε₁ rises through zero with an ε₂ under 2, or under 5 if that zero is sharp. The strongest peak of energy loss can lie far higher. Over 8 eV ε₁ often grazes zero, so the plasmon can be many eV wide, and another zero could have counted. Its energy hasn't been tested against measurement."], "structure": {"cell": {"a": 4.55, "b": 6.424, "c": 13.623}, "sites": [["Ta", "4g", 0, 0.2414, 0], ["Ta", "8l", 0, 0.2542, 0.3306], ["Mo", "2b", 0, 0.5, 0.5], ["Mo", "4i", 0, 0, 0.1672], ["Mo", "4j", 0.5, 0, 0.3371], ["Pd", "2c", 0.5, 0.5, 0]], "relaxed_in": "r²SCAN", "starting_structure": "a guess, made by putting other elements into another crystal's structure, and relaxing or resizing it with learned potentials"}, "values": {"unscreened_plasma_energy_of_free_electrons_eV": 4.44, "least_unscreened_plasma_energy_over_polarisations_eV": 4.19, "polarisation_of_plasmon_and_onset": "along b", "lowest_plasmon_eV": 14.9, "interband_onset_eV": null, "reflectance_percent": {"450 nm": 55, "550 nm": 60, "633 nm": 62, "650 nm": 62}, "permittivity_at_633_nm": {"ε1": -2.9, "ε2": 30}, "interband_ε2": {"0.5 eV": 122, "0.75 eV": 71, "1 eV": 46, "1.25 eV": 43, "1.5 eV": 38, "2 eV": 29, "3 eV": 18, "5 eV": 15}, "plasmonic_quality_−ε1/ε2_at_633_nm": 0.1, "colour_CIELAB": {"L*": 82, "a*": 0, "b*": 4, "C*": 4}, "sunlight_absorbed_by_an_opaque_piece_percent": 36, "daylight_through_a_10_nm_film_percent": 16, "width_of_hyperbolic_range_eV": 0.0, "absorption_of_a_small_sphere_in_water_um2_per_um3": {"400 to 700 nm": 11, "700 to 1350 nm": 3.6}, "mean_interband_ε2_from_800_to_2500_nm": 58}, "ground_state": {"method": "r²SCAN", "program": "dft", "energy_above_hull_meV_per_atom": 7, "magnetic_order": "none"}, "notes_on_the_results": {"notes": ["The free electrons' plasma energy is 4.44 eV (4.2 along a, 4.9 along b and 4.2 along c). The plasmon is given for light polarised along b, where the crystal conducts best. That polarisation's ε₁ first rises through zero at 3.05 eV, but with an ε₂ of 18 that is too damped to count as a plasmon. The lowest zero that is sharp, or has little loss, is the plasmon at 14.90 eV.", "For light polarised along b, the ε₂ of the transitions between bands is already over 1 at 0.3 eV, the lowest energy that is looked at, so no onset is given. A clear window, in which it stays under 1 just above the plasmon, is looked for only where the plasmon lies under 5 eV.", "At 633 nm, depending on the polarisation, it reflects 62% along a, 59% along b and 63% along c, a contrast of 4 points.", "The absorption of a small sphere of it in water has no strong, clear peak between 0.5 and 5 eV, but rises to 35 μm² per μm³ by 5 eV. The sphere's plasmon needs ε₁ near −3.5 and a small ε₂.", "From 2.85 eV to 3.05 eV, ε₁ is negative for one polarisation and positive for another, and that is the widest of several such stretches. But to count as hyperbolic it has to be larger in size than ε₂ in both, and no such range is 0.05 eV wide. Within that stretch it comes nearest at 3.01 eV, where ε is 0.37 + 19i along a, −0.39 + 18i along b and −0.14 + 19i along c."]}, "run_times": {"this_property": ["r²SCAN single point with independent-particle optics (12 atoms, 320 k-points, 160-point k-mesh for the optics, 204 bands, k·p interpolation between the k-points): 3.0 min on 4 vCPUs (AMD EPYC)."]}}